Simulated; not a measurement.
{"formula": "MgTe", "space_group": "F-43m", "property": "a calculation that gave no result", "of": {"calculation": "a search for hops corrected by DFT", "settings": {"ion": "Te", "by": "interstitial", "charge": 0, "directions": 3}}, "method": {"name": "a search for hops corrected by DFT, for the crystal as relaxed in r²SCAN+rVV10", "program": "UPET 0.3.1, and the DFT code"}, "notes": ["The remaining notes are on the crystal's structure and ground state.", "The gap in r²SCAN+rVV10 is typically 20 to 30% too narrow, by our tests.", "With spin–orbit coupling a gap in r²SCAN+rVV10 is usually too narrow, so it needn't be nearer the real one than the gap without."], "structure": {"cell": {"a": 6.441}, "sites": [["Mg", "4a", 0, 0, 0], ["Te", "4c", 0.25, 0.25, 0.25]], "relaxed_in": "r²SCAN+rVV10", "starting_structure": "a calculated one from the Open Quantum Materials Database"}, "ground_state": {"method": "r²SCAN+rVV10", "program": "dft", "energy_above_hull_meV_per_atom": 0, "magnetic_order": "none"}, "notes_on_the_results": {"notes": ["No barrier is given for interstitial Te in a neutral cell in all three directions, since one candidate hop's saddle wasn't reached or wasn't sought, and the learned potential's rough energy halfway along it leaves open that this hop gives a lower path. The search ran in the learned potential PET-MAD, in a supercell of 54 atoms that repeats every 13.7 Å, with the crystal's lattice held. The supercell is neutral, but its interstitial may pass charge to the crystal's bands, and a real one may be charged. As the potential relaxes it, without DFT, the interstitial can rest in several forms. Form A is a pair of Te atoms 2.77 Å apart that share one Te site. Form B, which is 0.95 eV higher, is at (0.25, 0.25, 0.75), with 4 Mg at 2.82 Å and 2 Te at 3.03 Å. Energies are counted from the interstitial's lowest form, and the potential's values, with the same correction for the cell's size, are in brackets. Those values, all of the potential's other figures below and the lengths of the hops come from structures that the potential relaxed and DFT didn't. The interstitial's hops calculated in r²SCAN+rVV10 are one from form A to form A, in which 3 atoms move together, by 1.78, 1.43 and 1.42 Å, with its saddle at 0.32 eV (0.45); one from form A to form A, in which 2 atoms move together, by 1.85 and 0.93 Å, at 0.61 eV (0.49). For the lowest interstitial and the saddle at 0.32 eV, DFT's energy is that of a structure which the potential relaxed and DFT didn't. The potential's own energies, on structures that it relaxed and DFT didn't, give 0.49 eV. Taken as they stand, DFT's give a path in all three directions at 0.61 eV, which includes −0.05 eV for the cell's size, from structures that the potential relaxed and DFT didn't. That figure fails a check, so it may be far off, and doesn't count as a value. For such a defect a potential can be much farther from DFT than for a simple ion in a salt. In the supercell the potential has 0.46 eV for the saddle that limits its own easiest path, and on the same structures, with no atom moved, a second potential, PET-OMat, has 0.33 eV."]}, "run_times": {"this_calculation": ["The learned potential PET-MAD, relaxations and nudged elastic bands for an interstitial's hops, then single points of the smaller cell in PET-OMat (55 atoms, at least 5 paths, minima and saddles relaxed again with 325 atoms): 4.5 min on 16 vCPUs (Intel Xeon).", "The learned potential PET-MAD, finite-difference Hessian to precondition DFT's steps, 3 runs (55 atoms): 41 to 45 s each on 4 vCPUs (AMD EPYC), summing to 2.1 min.", "r²SCAN+rVV10 single point, 4 runs (55 atoms, 1 k-point, spin-polarised): 20 to 25 s each on 16 vCPUs (AMD EPYC), summing to 91 s.", "Together these used 1.7 vCPU-hours."]}}